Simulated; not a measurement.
{"formula": "Ta3Nb4Mo", "space_group": "P4/mmm", "property": "optical response and colour of a metal", "method": {"name": "r²SCAN", "program": "dft", "known_error": "In our tests on 21 metals, its reflectance near 633 nm missed the measured one by 4 percentage points in the median, but by 19 to 28 in copper, TiN and AuAl₂, and in an earlier test by 38 in VN."}, "notes": ["The spectrum is that of independent particles, without local fields or spin–orbit coupling. The free electrons' damping isn't calculated, but taken as 0.1 eV. The transitions between bands are smeared by 0.1 eV, and their lifetimes, which would smooth peaks and dips, are left out.", "A reflectance is a flat surface's at normal incidence, and the colour is that of its mirror reflection in daylight. They and ε are means over polarisations. The film is free-standing and has that mean ε, and the sunlight is AM1.5G. The sphere is far smaller than the wavelength, and a value for a range is a mean over photon energy.", "The lowest plasmon is taken as the first energy at which ε₁ rises through zero with an ε₂ under 2, or under 5 if that zero is sharp. The strongest peak of energy loss can lie far higher. Over 8 eV ε₁ often grazes zero, so the plasmon can be many eV wide, and another zero could have counted. Its energy hasn't been tested against measurement."], "values": {"unscreened_plasma_energy_of_free_electrons_eV": 7.71, "least_unscreened_plasma_energy_over_polarisations_eV": 6.98, "polarisation_of_plasmon_and_onset": "across c", "lowest_plasmon_eV": 11.52, "interband_onset_eV": null, "reflectance_percent": {"450 nm": 54, "550 nm": 53, "633 nm": 54, "650 nm": 54}, "permittivity_at_633_nm": {"ε1": -1.0, "ε2": 19}, "interband_ε2": {"0.5 eV": 48, "0.75 eV": 18, "1 eV": 11, "1.25 eV": 11, "1.5 eV": 13, "2 eV": 18, "3 eV": 18, "5 eV": 23}, "plasmonic_quality_−ε1/ε2_at_633_nm": 0.06, "colour_CIELAB": {"L*": 78, "a*": 1, "b*": -1, "C*": 1}, "sunlight_absorbed_by_an_opaque_piece_percent": 32, "daylight_through_a_10_nm_film_percent": 23, "width_of_hyperbolic_range_eV": 0.0, "absorption_of_a_small_sphere_in_water_um2_per_um3": {"400 to 700 nm": 13, "700 to 1350 nm": 5.2}, "mean_interband_ε2_from_800_to_2500_nm": 17}, "structure": {"cell": {"a": 3.274, "c": 13.206}, "sites": [["Ta", "1a", 0, 0, 0], ["Ta", "2g", 0, 0, 0.2517], ["Nb", "2h", 0.5, 0.5, 0.1266], ["Nb", "2h", 0.5, 0.5, 0.3811], ["Mo", "1b", 0, 0, 0.5]], "relaxed_in": "r²SCAN", "starting_structure": "a calculated one from the Alexandria database"}, "ground_state": {"method": "r²SCAN", "program": "dft", "energy_above_hull_meV_per_atom": 33, "magnetic_order": "none"}, "notes_on_the_results": {"notes": ["The free electrons' plasma energy is 7.71 eV (8.1 across c and 7.0 along c). The plasmon is given for light polarised across c, where the crystal conducts best. That polarisation's ε₁ first rises through zero at 2.25 eV, but with an ε₂ of 19 that is too damped to count as a plasmon. The lowest zero that is sharp, or has little loss, is the plasmon at 11.52 eV.", "Up to 8 eV, the mean ε₂ of the transitions between bands has local peaks of 20 at 2.6 eV and 23 at 5.0 eV. For light polarised across c, the ε₂ of the transitions between bands is already over 1 at 0.3 eV, the lowest energy that is looked at, so no onset is given. A clear window, in which it stays under 1 just above the plasmon, is looked for only where the plasmon lies under 5 eV.", "At 633 nm, depending on the polarisation, it reflects 54% across c and 52% along c, a contrast of 2 points.", "Between 0.5 and 5 eV, a small sphere of it in water absorbs with its most prominent peak at 4.28 eV, where its cross-section for each volume is 29 μm² per μm³ and ε is 0.37 + 14i for the polarisation that absorbs most. The sphere's plasmon needs ε₁ near −3.5 and a small ε₂.", "From 3.74 eV to 4.21 eV, ε₁ is negative for one polarisation and positive for another, and that is the widest of several such stretches. But to count as hyperbolic it has to be larger in size than ε₂ in both, and no such range is 0.05 eV wide. Within that stretch it comes nearest at 4.00 eV, where ε is −0.43 + 15i across c and 0.61 + 15i along c."]}, "run_times": {"this_property": ["r²SCAN single point with independent-particle optics (8 atoms, 400 k-points, 139 bands, k·p interpolation between the k-points): 79 s on 4 vCPUs (AMD EPYC)."]}}